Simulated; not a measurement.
{"material": "YPt₃ on GaN(000-1)", "family": "contacts to nitride semiconductors", "design": {"semiconductor": "GaN", "face": "(000-1)", "contact": "YPt3"}, "name": "YPt₃ on GaN(000-1)", "semiconductor": "GaN", "semiconductor_face": "(000-1)", "contact": "YPt3", "contact_structure": "relaxed from COD 1537937", "contact_space_group": "Pm-3m", "spin": "none, so any magnetic order is left out", "terminating_element": null, "segregated_element": null, "method": "Periodic cells of alternating semiconductor and contact, each with two interfaces and its own orientation of the contact, which takes the strain. The learned potential PET-MAD chose each cell's endings and arrangement. Our DFT code then relaxed all but the semiconductor's middle in r²SCAN (PAW, 480 eV). A barrier joins r²SCAN's Fermi level to the bulk's HSE06 band edges through the electrostatic potential in that middle, with spin–orbit coupling in the valence edge. It is the named face's, and the interface energy is the mean of that face's and the opposite one's. The interface energy is against the bulk semiconductor and the strained contact, whose strain energy is the learned potential's, at the chemical potentials given, which are in the middle of any range that is left free, and against the pure element for any added atoms. That with no reservoir has each cell at the potentials that favour it least, of those that the two crystals allow. A relaxation has settled once its forces are under 0.12 eV/Å and the next step promises under 0.03 eV, or once they are under 0.35 eV/Å and two steps have gained under 0.03 eV.", "check_against_measurements": {"summary": "This method failed its comparison with measurements on such contacts. Against published electron barriers of 13 contacts on GaN and AlN, it was 1.16 eV off (root mean square), though studies of n-type and p-type layers differ by more than that among themselves. Within one study, the difference between two contacts was 1.00 eV off, which is worse than the 0.42 eV of predicting none. AlGaN₂, BN, most compounds and interface energies are unchecked. That comparison came before the search was made to favour stoichiometric faces, and a rerun of most of its cases was still worse than predicting none. The calculated gaps of GaN and AlN are 3.15 and 5.61 eV, against a measured 3.43 (Liu et al., MRS Proceedings) and 6.02 (Physical Review B 82, 075208, 2010). So these values are this method's, and aren't known to be a real contact's.", "properties": {}}, "notes": ["on this polar face the barrier is rough, as the potential's slope in the semiconductor's middle is followed in a straight line to the face", "every interface is clean and at 0 K; the search lets the outer 3 to 4 Å of each crystal mix, which for a reactive metal can take up most or all of the contact, as that may be only 11 Å thick", "the search is short and can miss the lowest arrangement, and the barriers have no image lowering or band bending", "the k-mesh is shifted to leave out the zone's centre, so states at a band's very edge aren't sampled; a negative barrier means that the Fermi level lies in the band, and its size is rough", "VASP supplied the band edges' small steps from the k-mesh to the true extrema, and the spin–orbit shift", "in choosing the cells, any more or less N than a stoichiometric face has was priced at whichever end of the semiconductor's range of chemical potentials favours it least", "the search could add or remove outer atoms, so the element that meets the contact needn't be the one that usually ends this face"], "caution": "Some of these results are doubtful; see the notes after them.", "electron_barrier_eV": 0.32, "hole_barrier_eV": 2.84, "hse06_band_gap_eV": 3.15, "interface_energy_J_per_m2": 1.18, "interface_energy_with_no_reservoir_J_per_m2": 2.8, "values_are": "means over the cells", "cells_without_a_result": 0, "barrier_standard_error_eV": 0.92, "barrier_standard_error_is": "from these cells' scatter", "chemical_potentials_against_the_elements_eV": {"Ga": -0.65, "N": -0.65, "Y": -2.14, "Pt": -0.71}, "cells": [{"contact_face": "(111)", "contact_strains_percent": [-4.7, -4.7], "area_angstrom2": 26.4, "formula": "Ga27N27Pt15Y8", "electron_barrier_eV": -0.6, "hole_barrier_eV": 3.75, "interface_energy_J_per_m2": 0.55, "rough_electron_barrier_at_the_opposite_face_eV": 1.83, "k_mesh": [6, 6, 1], "largest_force_eV_per_angstrom": 0.069, "relaxation_settled": true, "thickest_mixed_layer_angstrom": 2.1, "contact_atoms": 23, "contact_atoms_over_3.6_angstrom_from_the_semiconductors": 16, "structure_from_the_learned_potential": {"lattice_angstrom": [[4.783, 2.761, 0.0], [-4.783, 2.761, 0.0], [2.243, 0.281, 39.828]], "species": ["Pt", "Pt", "Pt", "Y", "Pt", "Y", "Pt", "Pt", "Ga", "Y", "N", "Ga", "Ga", "N", "N", "Ga", "Ga", "N", "N", "Ga", "N", "Ga", "Ga", "Ga", "N", "N", "N", "Ga", "Ga", "Ga", "N", "N", "N", "Ga", "Ga", "Ga", "N", "N", "N", "Ga", "Ga", "Ga", "N", "N", "N", "Ga", "Ga", "Ga", "N", "N", "N", "Ga", "Ga", "Ga", "N", "N", "N", "Ga", "Ga", "Ga", "N", "N", "N", "Y", "Y", "Pt", "Pt", "Pt", "Y", "Pt", "Pt", "Y", "Pt", "Pt", "Pt", "Y", "Pt"], "cartesian_positions_angstrom": [[2.554, 1.586, -17.632], [4.906, 2.94, -17.646], [0.144, 2.957, -17.555], [2.526, 4.365, -16.954], [1.006, 1.367, -15.437], [-0.697, 4.505, -15.042], [1.815, 3.413, -13.989], [-0.639, 2.094, -13.432], [-3.002, 3.048, -13.325], [1.634, 2.887, -11.361], [-3.126, 3.427, -11.196], [-1.352, 2.672, -11.093], [4.834, 2.767, -10.592], [-0.047, 3.722, -10.089], [-1.448, 0.984, -10.091], [-0.02, 3.663, -8.177], [3.184, 3.693, -8.182], [-4.8, 2.746, -7.5], [1.593, 2.778, -7.517], [1.597, 0.917, -7.778], [-1.584, 2.746, -7.479], [-1.573, 2.748, -5.479], [-0.018, -0.014, -5.487], [1.596, 2.786, -5.492], [-3.188, 3.683, -4.93], [3.19, 3.678, -4.891], [0.002, 3.68, -4.891], [-3.188, 3.682, -2.917], [3.188, 3.682, -2.917], [0.0, 3.682, -2.917], [-1.594, 2.761, -2.277], [0.0, 0.0, -2.277], [1.594, 2.761, -2.277], [-1.594, 2.761, -0.32], [0.0, 0.0, -0.32], [1.594, 2.761, -0.32], [-3.188, 3.682, 0.32], [3.188, 3.682, 0.32], [0.0, 3.682, 0.32], [-3.188, 3.682, 2.277], [3.188, 3.682, 2.277], [0.0, 3.682, 2.277], [-1.594, 2.761, 2.917], [0.0, 0.0, 2.917], [1.594, 2.761, 2.917], [-1.594, 2.765, 4.854], [0.001, 0.003, 4.854], [1.595, 2.765, 4.854], [-3.188, 3.684, 5.519], [3.188, 3.684, 5.519], [0.0, 3.685, 5.519], [3.184, 3.683, 7.441], [-0.0, 3.692, 7.44], [-3.184, 3.684, 7.44], [1.584, 2.761, 8.117], [-0.0, 0.015, 8.116], [-1.586, 2.76, 8.116], [0.004, 0.069, 10.022], [-1.54, 2.735, 10.022], [1.54, 2.738, 10.023], [-0.002, 3.742, 10.798], [3.144, 3.659, 10.798], [-3.141, 3.663, 10.8], [-1.591, 4.607, 12.442], [-3.184, 1.846, 12.459], [-0.022, 4.608, 14.806], [-2.371, 3.248, 14.808], [2.408, 3.202, 14.806], [0.003, 1.845, 14.819], [-0.784, 0.474, 17.286], [1.588, 1.844, 17.286], [-3.183, 1.842, 17.407], [-0.785, 3.212, 17.289], [0.788, 3.211, 19.876], [-1.571, 1.849, 19.874], [-1.597, 4.614, 19.714], [-3.996, 3.249, 19.855]]}, "structure_relaxed_in_r2scan": {"lattice_angstrom": [[4.783, 2.761, 0.0], [-4.783, 2.761, 0.0], [2.635, 0.384, 39.726]], "species": ["Pt", "Pt", "Pt", "Y", "Pt", "Y", "Pt", "Pt", "Ga", "Y", "N", "Ga", "Ga", "N", "N", "Ga", "Ga", "N", "N", "Ga", "N", "Ga", "Ga", "Ga", "N", "N", "N", "Ga", "Ga", "Ga", "N", "N", "N", "Ga", "Ga", "Ga", "N", "N", "N", "Ga", "Ga", "Ga", "N", "N", "N", "Ga", "Ga", "Ga", "N", "N", "N", "Ga", "Ga", "Ga", "N", "N", "N", "Ga", "Ga", "Ga", "N", "N", "N", "Y", "Y", "Pt", "Pt", "Pt", "Y", "Pt", "Pt", "Y", "Pt", "Pt", "Pt", "Y", "Pt"], "cartesian_positions_angstrom": [[2.151, 1.486, -17.46], [4.521, 2.838, -17.504], [-0.252, 2.856, -17.424], [2.136, 4.261, -16.689], [0.528, 1.27, -15.305], [-1.112, 4.36, -14.884], [1.452, 3.267, -13.852], [-1.087, 2.04, -13.224], [-3.494, 2.931, -13.203], [1.713, 2.804, -11.12], [-3.027, 3.617, -10.036], [-1.452, 2.77, -10.78], [4.935, 2.808, -10.694], [0.041, 3.761, -10.056], [-1.38, 0.986, -10.04], [0.078, 3.705, -8.116], [3.29, 3.704, -8.108], [-4.691, 2.778, -7.452], [1.68, 2.78, -7.478], [1.696, 0.928, -8.107], [-1.502, 2.776, -7.445], [-1.543, 2.77, -5.508], [0.051, 0.009, -5.512], [1.643, 2.772, -5.524], [-3.142, 3.693, -4.861], [3.233, 3.688, -4.861], [0.048, 3.69, -4.86], [-3.188, 3.682, -2.917], [3.188, 3.682, -2.917], [0.0, 3.682, -2.917], [-1.594, 2.761, -2.277], [0.0, 0.0, -2.277], [1.594, 2.761, -2.277], [-1.594, 2.761, -0.32], [0.0, 0.0, -0.32], [1.594, 2.761, -0.32], [-3.188, 3.682, 0.32], [3.188, 3.682, 0.32], [0.0, 3.682, 0.32], [-3.188, 3.682, 2.277], [3.188, 3.682, 2.277], [0.0, 3.682, 2.277], [-1.594, 2.761, 2.917], [0.0, 0.0, 2.917], [1.594, 2.761, 2.917], [-1.596, 2.761, 4.858], [-0.002, 0.0, 4.858], [1.591, 2.761, 4.858], [-3.189, 3.681, 5.514], [3.184, 3.681, 5.514], [-0.003, 3.683, 5.514], [3.18, 3.679, 7.452], [-0.005, 3.686, 7.452], [-3.189, 3.679, 7.452], [1.581, 2.756, 8.106], [-0.005, 0.009, 8.105], [-1.591, 2.756, 8.106], [-0.005, 0.051, 10.041], [-1.558, 2.731, 10.042], [1.54, 2.738, 10.041], [-0.009, 3.734, 10.778], [3.136, 3.653, 10.779], [-3.15, 3.655, 10.778], [-1.608, 4.6, 12.506], [-3.203, 1.84, 12.548], [-0.04, 4.605, 14.829], [-2.396, 3.241, 14.83], [2.38, 3.196, 14.827], [-0.023, 1.839, 14.875], [-0.806, 0.464, 17.323], [1.567, 1.837, 17.325], [-3.2, 1.838, 17.488], [-0.804, 3.211, 17.329], [0.76, 3.2, 19.95], [-1.592, 1.843, 19.939], [-1.616, 4.609, 19.743], [-4.024, 3.251, 19.929]]}}, {"contact_face": "(110)", "contact_strains_percent": [3.8, -4.7], "area_angstrom2": 70.4, "formula": "Ga73N72Pt36Y17", "electron_barrier_eV": 1.24, "hole_barrier_eV": 1.92, "interface_energy_J_per_m2": 1.82, "rough_electron_barrier_at_the_opposite_face_eV": 1.04, "depth_of_the_deepest_atom_whose_bonding_differs_from_the_bulks_angstrom": 5.2, "k_mesh": [6, 2, 1], "largest_force_eV_per_angstrom": 0.069, "relaxation_settled": true, "thickest_mixed_layer_angstrom": 1.5, "contact_atoms": 53, "contact_atoms_over_3.6_angstrom_from_the_semiconductors": 36, "structure_from_the_learned_potential": {"lattice_angstrom": [[4.783, 2.761, 0.0], [-6.377, 11.045, 0.0], [4.612, -4.815, 38.374]], "species": ["Y", "Pt", "Pt", "Y", "Pt", "Y", "Pt", "Pt", "Pt", "Pt", "Pt", "Pt", "Pt", "Y", "Pt", "Y", "Y", "Pt", "Ga", "Y", "Ga", "Ga", "N", "Ga", "N", "N", "N", "Ga", "Ga", "N", "N", "N", "Ga", "Ga", "N", "Ga", "Ga", "Ga", "Ga", "N", "N", "N", "N", "Ga", "Ga", "N", "Ga", "Ga", "N", "N", "N", "Ga", "Ga", "Ga", "Ga", "Ga", "Ga", "Ga", "Ga", "N", "N", "N", "N", "N", "N", "N", "N", "Ga", "Ga", "Ga", "Ga", "Ga", "Ga", "Ga", "Ga", "N", "N", "N", "N", "N", "N", "N", "N", "Ga", "Ga", "Ga", "Ga", "Ga", "Ga", "Ga", "Ga", "N", "N", "N", "N", "N", "N", "N", "N", "Ga", "Ga", "Ga", "Ga", "Ga", "Ga", "Ga", "Ga", "N", "N", "N", "N", "N", "N", "N", "N", "Ga", "Ga", "Ga", "Ga", "Ga", "Ga", "Ga", "Ga", "N", "N", "N", "N", "N", "N", "N", "N", "Ga", "Ga", "Ga", "Ga", "Ga", "Ga", "Ga", "Ga", "N", "N", "N", "N", "N", "N", "N", "N", "Ga", "Ga", "Ga", "Ga", "Ga", "Ga", "Ga", "Ga", "N", "N", "N", "N", "N", "N", "N", "N", "Y", "Ga", "Y", "Y", "Y", "Pt", "Pt", "Pt", "Pt", "Pt", "Pt", "Y", "Y", "Y", "Pt", "Pt", "Pt", "Pt", "Pt", "Pt", "Pt", "Pt", "Pt", "Pt", "Pt", "Pt", "Y", "Y", "Y", "Pt", "Pt", "Pt", "Pt", "Pt", "Pt"], "cartesian_positions_angstrom": [[-1.378, 12.644, -16.816], [0.509, 3.801, -16.831], [-3.761, 11.245, -16.714], [0.811, 8.953, -16.603], [-1.694, 7.804, -16.497], [2.715, 5.467, -16.44], [2.715, 2.749, -15.483], [-1.106, 5.395, -15.474], [0.341, 1.398, -15.438], [-3.928, 8.895, -15.121], [-1.478, 10.208, -15.077], [-1.419, 12.79, -13.899], [-3.066, 6.514, -13.798], [0.585, 3.779, -13.75], [2.405, 6.51, -13.687], [-3.946, 11.651, -13.657], [-0.263, 7.16, -13.496], [3.507, 4.006, -13.251], [-2.398, 8.998, -13.219], [-0.015, 11.008, -11.809], [-2.799, 5.71, -11.324], [4.966, 3.026, -11.267], [-2.648, 9.476, -11.371], [-1.277, 2.851, -11.254], [1.942, 1.13, -11.418], [-1.082, 6.7, -11.315], [0.402, 3.86, -11.399], [2.136, 3.043, -11.257], [0.391, 5.632, -10.673], [0.448, 9.324, -10.36], [-1.252, 12.309, -10.467], [2.099, 6.703, -10.473], [-1.293, 8.374, -10.39], [-2.948, 11.264, -10.645], [3.514, 3.895, -10.151], [0.382, 9.386, -8.418], [-1.288, 12.151, -8.522], [1.94, 6.622, -8.503], [3.414, 3.791, -8.246], [0.274, 5.525, -8.752], [1.798, 2.841, -7.524], [-1.413, 8.37, -8.339], [-3.051, 11.182, -8.748], [0.206, 3.825, -7.937], [-1.132, 6.472, -7.731], [-4.617, 8.401, -7.609], [-2.943, 9.509, -7.757], [1.862, 0.942, -7.851], [-1.42, 2.874, -7.56], [-2.963, 5.594, -7.584], [0.18, 0.052, -7.545], [-4.815, 8.288, -5.621], [-3.159, 10.981, -5.606], [-3.19, 5.49, -5.612], [-1.614, 8.27, -5.218], [-1.571, 2.801, -5.55], [-0.037, 5.599, -5.598], [0.036, -0.012, -5.542], [1.646, 2.794, -5.476], [-1.589, 11.953, -4.907], [-4.751, 11.971, -4.902], [-0.003, 9.199, -4.968], [-3.233, 9.146, -4.835], [1.6, 6.448, -4.907], [-1.667, 6.434, -4.82], [3.239, 3.711, -4.911], [0.026, 3.718, -4.908], [-1.594, 11.965, -2.917], [-4.783, 11.965, -2.917], [0.0, 9.204, -2.917], [-3.188, 9.204, -2.917], [1.594, 6.443, -2.917], [-1.594, 6.443, -2.917], [3.188, 3.682, -2.917], [0.0, 3.682, -2.917], [-4.783, 8.284, -2.277], [-3.188, 11.045, -2.277], [-3.188, 5.522, -2.277], [-1.594, 8.284, -2.277], [-1.594, 2.761, -2.277], [0.0, 5.522, -2.277], [0.0, 0.0, -2.277], [1.594, 2.761, -2.277], [-4.783, 8.284, -0.32], [-3.188, 11.045, -0.32], [-3.188, 5.522, -0.32], [-1.594, 8.284, -0.32], [-1.594, 2.761, -0.32], [0.0, 5.522, -0.32], [0.0, 0.0, -0.32], [1.594, 2.761, -0.32], [-1.594, 11.965, 0.32], [-4.783, 11.965, 0.32], [0.0, 9.204, 0.32], [-3.188, 9.204, 0.32], [1.594, 6.443, 0.32], [-1.594, 6.443, 0.32], [3.188, 3.682, 0.32], [0.0, 3.682, 0.32], [-1.594, 11.965, 2.277], [-4.783, 11.965, 2.277], [0.0, 9.204, 2.277], [-3.188, 9.204, 2.277], [1.594, 6.443, 2.277], [-1.594, 6.443, 2.277], [3.188, 3.682, 2.277], [0.0, 3.682, 2.277], [-4.783, 8.284, 2.917], [-3.188, 11.045, 2.917], [-3.188, 5.522, 2.917], [-1.594, 8.284, 2.917], [-1.594, 2.761, 2.917], [0.0, 5.522, 2.917], [0.0, 0.0, 2.917], [1.594, 2.761, 2.917], [-4.782, 8.3, 4.868], [-3.184, 11.055, 4.872], [-3.188, 5.526, 4.861], [-1.592, 8.294, 4.864], [-1.596, 2.752, 4.863], [-0.003, 5.519, 4.859], [0.004, 0.001, 4.871], [1.597, 2.757, 4.874], [-1.593, 11.97, 5.534], [-4.781, 11.96, 5.524], [0.004, 9.219, 5.501], [-3.184, 9.213, 5.514], [1.59, 6.442, 5.492], [-1.595, 6.45, 5.498], [3.192, 3.675, 5.517], [-0.007, 3.678, 5.497], [0.018, 9.241, 7.436], [-1.59, 6.451, 7.436], [1.584, 6.424, 7.429], [-3.172, 9.237, 7.458], [-0.025, 3.663, 7.438], [-1.596, 11.99, 7.493], [3.199, 3.663, 7.474], [-4.788, 11.952, 7.482], [-3.191, 5.519, 8.058], [-1.567, 8.304, 8.07], [1.574, 2.765, 8.068], [-4.759, 8.316, 8.12], [-0.015, 5.507, 8.071], [-3.179, 11.051, 8.144], [3.161, 5.509, 8.089], [-1.587, 13.808, 8.172], [-1.474, 8.345, 9.982], [-3.185, 5.462, 9.975], [-4.754, 8.399, 10.053], [-0.056, 5.497, 10.002], [1.566, 2.731, 9.992], [3.072, 5.439, 10.038], [-3.207, 11.097, 10.112], [-6.317, 11.07, 10.185], [1.636, 0.996, 10.79], [-1.59, 6.455, 10.666], [-0.096, 3.636, 10.641], [1.517, 6.425, 10.702], [0.062, 9.285, 10.765], [3.146, 3.635, 10.726], [-3.06, 9.213, 10.836], [-1.588, 11.947, 10.841], [-2.982, 7.286, 12.195], [-0.4, 3.316, 12.488], [-1.6, 10.37, 12.662], [2.902, 2.507, 12.725], [0.775, 6.506, 12.907], [3.074, 5.286, 14.327], [-1.202, 12.668, 14.411], [-1.452, 7.702, 14.456], [-3.603, 11.241, 14.445], [0.828, 3.969, 14.407], [0.825, 8.956, 14.503], [-1.569, 5.076, 15.695], [0.546, 1.4, 15.776], [-3.728, 8.76, 15.864], [-1.351, 10.187, 15.773], [2.96, 2.759, 15.815], [0.836, 6.434, 15.86], [-1.192, 12.704, 17.354], [3.1, 5.292, 17.277], [0.965, 8.977, 17.327], [-3.601, 11.314, 17.336], [0.689, 3.901, 17.29], [-1.442, 7.589, 17.306], [0.547, 1.397, 18.808], [-1.553, 5.04, 18.651], [-3.735, 8.777, 18.843], [2.934, 2.789, 18.812], [0.836, 6.424, 18.771], [-1.331, 10.147, 18.674], [-3.597, 11.262, 20.213], [0.71, 3.912, 20.261], [-1.466, 7.601, 20.134], [-1.238, 12.659, 20.341], [3.123, 5.296, 20.269], [0.951, 9.0, 20.134]]}, "structure_relaxed_in_r2scan": {"lattice_angstrom": [[4.783, 2.761, 0.0], [-6.377, 11.045, 0.0], [4.677, -4.67, 38.328]], "species": ["Y", "Pt", "Pt", "Y", "Pt", "Y", "Pt", "Pt", "Pt", "Pt", "Pt", "Pt", "Pt", "Y", "Pt", "Y", "Y", "Pt", "Ga", "Y", "Ga", "Ga", "N", "Ga", "N", "N", "N", "Ga", "Ga", "N", "N", "N", "Ga", "Ga", "N", "Ga", "Ga", "Ga", "Ga", "N", "N", "N", "N", "Ga", "Ga", "N", "Ga", "Ga", "N", "N", "N", "Ga", "Ga", "Ga", "Ga", "Ga", "Ga", "Ga", "Ga", "N", "N", "N", "N", "N", "N", "N", "N", "Ga", "Ga", "Ga", "Ga", "Ga", "Ga", "Ga", "Ga", "N", "N", "N", "N", "N", "N", "N", "N", "Ga", "Ga", "Ga", "Ga", "Ga", "Ga", "Ga", "Ga", "N", "N", "N", "N", "N", "N", "N", "N", "Ga", "Ga", "Ga", "Ga", "Ga", "Ga", "Ga", "Ga", "N", "N", "N", "N", "N", "N", "N", "N", "Ga", "Ga", "Ga", "Ga", "Ga", "Ga", "Ga", "Ga", "N", "N", "N", "N", "N", "N", "N", "N", "Ga", "Ga", "Ga", "Ga", "Ga", "Ga", "Ga", "Ga", "N", "N", "N", "N", "N", "N", "N", "N", "Ga", "Ga", "Ga", "Ga", "Ga", "Ga", "Ga", "Ga", "N", "N", "N", "N", "N", "N", "N", "N", "Y", "Ga", "Y", "Y", "Y", "Pt", "Pt", "Pt", "Pt", "Pt", "Pt", "Y", "Y", "Y", "Pt", "Pt", "Pt", "Pt", "Pt", "Pt", "Pt", "Pt", "Pt", "Pt", "Pt", "Pt", "Y", "Y", "Y", "Pt", "Pt", "Pt", "Pt", "Pt", "Pt"], "cartesian_positions_angstrom": [[-1.442, 12.519, -16.805], [0.434, 3.632, -16.809], [-3.834, 11.129, -16.701], [0.695, 8.854, -16.595], [-1.824, 7.725, -16.468], [2.642, 5.308, -16.47], [2.664, 2.613, -15.455], [-1.172, 5.291, -15.559], [0.289, 1.263, -15.417], [-4.01, 8.771, -15.091], [-1.568, 10.181, -15.114], [-1.457, 12.7, -13.827], [-3.198, 6.35, -13.743], [0.516, 3.619, -13.769], [2.374, 6.384, -13.713], [-3.954, 11.503, -13.654], [-0.329, 6.889, -13.522], [3.453, 3.913, -13.27], [-2.353, 8.846, -13.303], [-0.001, 10.921, -11.795], [-2.883, 5.57, -11.326], [4.962, 2.901, -11.269], [-2.696, 9.336, -11.391], [-1.32, 2.731, -11.261], [1.942, 0.996, -11.419], [-1.132, 6.51, -11.281], [0.371, 3.72, -11.39], [2.116, 2.913, -11.267], [0.378, 5.486, -10.646], [0.337, 9.206, -10.23], [-1.252, 12.191, -10.447], [2.057, 6.589, -10.463], [-1.236, 8.276, -10.721], [-2.944, 11.138, -10.638], [3.498, 3.771, -10.169], [0.274, 9.21, -8.272], [-1.318, 12.035, -8.497], [1.906, 6.498, -8.481], [3.423, 3.669, -8.243], [0.244, 5.397, -8.743], [1.806, 2.719, -7.519], [-1.39, 8.265, -7.584], [-3.01, 10.947, -8.758], [0.217, 3.669, -7.959], [-1.142, 6.246, -7.63], [-4.642, 8.288, -7.578], [-3.008, 9.255, -7.889], [2.002, 0.73, -7.633], [-1.43, 2.764, -7.561], [-2.988, 5.469, -7.552], [0.182, -0.056, -7.534], [-4.784, 8.274, -5.558], [-3.23, 11.055, -5.549], [-3.173, 5.484, -5.547], [-1.566, 8.284, -5.493], [-1.58, 2.761, -5.548], [-0.044, 5.557, -5.545], [0.012, -0.043, -5.538], [1.628, 2.77, -5.477], [-1.586, 11.938, -4.884], [-4.835, 11.991, -4.821], [0.02, 9.197, -4.912], [-3.186, 9.187, -4.889], [1.609, 6.423, -4.886], [-1.655, 6.475, -4.815], [3.219, 3.682, -4.9], [0.011, 3.683, -4.89], [-1.594, 11.965, -2.917], [-4.783, 11.965, -2.917], [0.0, 9.204, -2.917], [-3.188, 9.204, -2.917], [1.594, 6.443, -2.917], [-1.594, 6.443, -2.917], [3.188, 3.682, -2.917], [0.0, 3.682, -2.917], [-4.783, 8.284, -2.277], [-3.188, 11.045, -2.277], [-3.188, 5.522, -2.277], [-1.594, 8.284, -2.277], [-1.594, 2.761, -2.277], [0.0, 5.522, -2.277], [0.0, 0.0, -2.277], [1.594, 2.761, -2.277], [-4.783, 8.284, -0.32], [-3.188, 11.045, -0.32], [-3.188, 5.522, -0.32], [-1.594, 8.284, -0.32], [-1.594, 2.761, -0.32], [0.0, 5.522, -0.32], [0.0, 0.0, -0.32], [1.594, 2.761, -0.32], [-1.594, 11.965, 0.32], [-4.783, 11.965, 0.32], [0.0, 9.204, 0.32], [-3.188, 9.204, 0.32], [1.594, 6.443, 0.32], [-1.594, 6.443, 0.32], [3.188, 3.682, 0.32], [0.0, 3.682, 0.32], [-1.594, 11.965, 2.277], [-4.783, 11.965, 2.277], [0.0, 9.204, 2.277], [-3.188, 9.204, 2.277], [1.594, 6.443, 2.277], [-1.594, 6.443, 2.277], [3.188, 3.682, 2.277], [0.0, 3.682, 2.277], [-4.783, 8.284, 2.917], [-3.188, 11.045, 2.917], [-3.188, 5.522, 2.917], [-1.594, 8.284, 2.917], [-1.594, 2.761, 2.917], [0.0, 5.522, 2.917], [0.0, 0.0, 2.917], [1.594, 2.761, 2.917], [-4.782, 8.296, 4.871], [-3.186, 11.053, 4.875], [-3.188, 5.523, 4.866], [-1.592, 8.29, 4.868], [-1.597, 2.75, 4.868], [-0.003, 5.517, 4.865], [0.002, -0.001, 4.875], [1.595, 2.755, 4.879], [-1.592, 11.968, 5.525], [-4.781, 11.96, 5.519], [0.006, 9.216, 5.498], [-3.182, 9.21, 5.507], [1.59, 6.44, 5.494], [-1.593, 6.448, 5.498], [3.192, 3.675, 5.515], [-0.008, 3.678, 5.496], [0.019, 9.235, 7.442], [-1.588, 6.447, 7.444], [1.586, 6.422, 7.441], [-3.171, 9.232, 7.458], [-0.025, 3.662, 7.447], [-1.595, 11.986, 7.492], [3.199, 3.662, 7.481], [-4.788, 11.951, 7.486], [-3.188, 5.518, 8.058], [-1.567, 8.299, 8.068], [1.574, 2.765, 8.063], [-4.758, 8.311, 8.105], [-0.014, 5.505, 8.076], [-3.178, 11.047, 8.128], [3.163, 5.508, 8.094], [-1.586, 13.804, 8.159], [-1.481, 8.341, 9.993], [-3.181, 5.467, 9.985], [-4.754, 8.388, 10.047], [-0.052, 5.492, 10.019], [1.565, 2.725, 10.001], [3.083, 5.439, 10.058], [-3.21, 11.088, 10.11], [-6.32, 11.059, 10.186], [1.63, 0.984, 10.762], [-1.587, 6.459, 10.674], [-0.089, 3.632, 10.659], [1.522, 6.428, 10.698], [0.065, 9.285, 10.743], [3.151, 3.628, 10.715], [-3.067, 9.209, 10.815], [-1.585, 11.938, 10.815], [-2.997, 7.292, 12.222], [-0.383, 3.33, 12.521], [-1.623, 10.402, 12.677], [2.902, 2.556, 12.751], [0.768, 6.502, 12.901], [3.053, 5.288, 14.302], [-1.207, 12.697, 14.374], [-1.478, 7.71, 14.436], [-3.671, 11.237, 14.39], [0.815, 3.972, 14.435], [0.776, 8.967, 14.489], [-1.598, 5.072, 15.707], [0.505, 1.412, 15.799], [-3.765, 8.759, 15.837], [-1.416, 10.224, 15.742], [2.941, 2.727, 15.805], [0.8, 6.442, 15.838], [-1.229, 12.703, 17.339], [3.046, 5.274, 17.247], [0.936, 8.994, 17.29], [-3.623, 11.315, 17.307], [0.648, 3.899, 17.289], [-1.479, 7.603, 17.271], [0.511, 1.385, 18.791], [-1.587, 5.039, 18.643], [-3.767, 8.774, 18.789], [2.902, 2.782, 18.811], [0.802, 6.441, 18.735], [-1.36, 10.153, 18.665], [-3.676, 11.233, 20.155], [0.69, 3.935, 20.219], [-1.491, 7.609, 20.103], [-1.323, 12.648, 20.393], [3.096, 5.307, 20.212], [0.943, 9.016, 20.108]]}}], "notes_on_the_results": {"notes": ["at electron barriers under 0.29 eV the Fermi level is inside r²SCAN's own conduction band, whose electrons may hold the barrier up", "in all of its cells the two crystals have mixed, so the interface isn't abrupt: the barrier there is that of the mixed layer found, and not of the contact's own crystal and face, and the interface energy includes the heat of that reaction, as far as this thin cell and short search let it go", "the search could add or remove atoms at the chemical potentials given, as if from a reservoir, and the interface energy includes what that gained; had the two crystals been their only source, with pure elements left over, the same cells would give 2.80 J/m², or less if those elements reacted in turn"]}, "run_times": ["structure search with the learned potential PET-MAD, 2 runs (77 to 198 atoms): 412 to 1,149 s each on 16 vCPUs (AMD EPYC).", "r²SCAN relaxation in our DFT code, 2 runs (77 to 198 atoms): 185 to 1,151 s each on 16 vCPUs (AMD EPYC, Intel Xeon).", "r²SCAN single point in our DFT code (77 atoms): 217 s on 16 vCPUs (AMD EPYC).", "r²SCAN single point in our DFT code (198 atoms): 384 s on 16 vCPUs (Intel Xeon)."]}